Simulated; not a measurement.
{"material": "amorphous Si₇₄Zn₂₆ oxide", "family": "silicate glasses and oxynitrides", "design": {"base": "Si", "second": "Zn", "second_percent": 26, "third": null, "third_percent": 0, "fourth": null, "fourth_percent": 0, "nitrogen": 0}, "nominal_atomic_percent": {"O": 63.5, "Si": 27.01, "Zn": 9.49}, "method": "One cell of this glass, which learned potentials quenched from the melt and DFT then relaxed. One cell's values scatter about the glass's. Springs kept the hot anions from pairing. So fast a quench leaves more disorder than a real glass has, and the composition may really crystallise or unmix. VASP then calculated the cells in r²SCAN+rVV10 at one k-point, without spin. A cell counts as relaxed if no force is over 0.15 eV/Å. A learned potential proposes how the ions follow a strain or a field, and directions in which it slides are pinned. That can leave one cell's modulus a fifth too high. The moduli are Voigt's averages, an upper bound. Neighbours are counted within 1.32 times the cation's usual distance to its three nearest anions, and their means are over the cations. The mean bond length averages each kind of bond's median. The formation energy is from the elements' crystals and molecules, whose runs had their own cutoff and k-meshes, with no correction. The electrons' responses are plain r²SCAN's. The spectrum is of independent electrons on a finer mesh, with the empty bands raised by HSE06's shift. Tauc's line is fitted where α is 30,000 to 200,000 per cm, and no gap is given where it ends well below the cells' lowest transitions. The index is at 633 nm, from ε∞ in a finite field, with that spectrum's dispersion.", "check_against_measurements": {"summary": "Against measurements on dense films and bulk glasses of oxides and oxynitrides, this method's mean error, and its root-mean-square error in a change, were: density 1% low and 5% (45 cases); Young's modulus 18% low and 21% (29 cases); index 1% high and 3% (34 cases); dielectric constant κ 3% low and 37% (76 cases); Tauc gap 13% low and 23% (31 cases, and 1 with no value). Over amorphous materials of all sorts, they were 1% high and 2% for 50 bond lengths, and 1% high and 13% for 53 coordination numbers. No formation energy or thermal conductivity was compared.", "properties": {"density": {"bar": "met", "least_change_taken_as_resolved": "12%"}, "Young's modulus": {"bar": "missed, with an error in a change of 21% (23% among films), against a bar of 11% and 64% for predicting no change", "least_change_taken_as_resolved": "26%"}, "refractive index": {"bar": "missed, with an error in a change of 4.1% among films, against a bar of 3.5% and 19% for predicting no change", "least_change_taken_as_resolved": "7%"}, "dielectric constant κ": {"bar": "missed, with an error in a change of 37% (45% among films), against a bar of 15% and 90% for predicting no change", "least_change_taken_as_resolved": "57%"}, "Tauc gap": {"bar": "missed, with an error in a change of 23%, against a bar of 9% and 39% for predicting no change", "least_change_taken_as_resolved": "26%"}, "mean bond length": {"bar": "missed, with an error in a change of 2.7% among films, against a bar of 2% and 22% for predicting no change", "least_change_taken_as_resolved": "4%"}, "mean coordination number": {"bar": "missed, with an error in a change of 13% (15% among films), against a bar of 10% and 69% for predicting no change", "least_change_taken_as_resolved": "17%"}}}, "atoms_in_the_cell": {"O": 63, "Si": 27, "Zn": 9}, "density_g_per_cm3": 2.714, "youngs_modulus_gpa": 60.377, "mean_coordination": 3.917, "mean_bond_length_angstrom": 1.703, "formation_energy_ev_per_atom": -2.689, "static_dielectric_constant": 5.131, "refractive_index": 1.53, "tauc_gap_ev": 5.524, "bulk_modulus_gpa": 42.17, "shear_modulus_gpa": 23.933, "electronic_dielectric_constant": 2.31, "hse06_gap_between_levels_at_gamma_ev": 5.598, "failures": [], "structure_from_the_learned_potential": {"cubic_cell_side_angstrom": 11.309, "positions_angstrom": {"O": [[3.69, 3.082, 3.724], [8.198, 5.734, 6.806], [9.553, 10.74, 7.761], [2.409, 2.627, 1.63], [4.592, 1.024, 2.272], [1.854, 6.188, 7.584], [10.094, 6.772, 3.002], [9.314, 4.775, 4.626], [8.483, 4.487, 11.114], [6.429, 3.447, 7.947], [7.242, 3.584, 5.494], [10.05, 9.507, 5.509], [10.557, 6.577, 7.639], [8.65, 8.263, 7.467], [5.76, 9.021, 9.452], [0.239, 4.569, 8.874], [4.165, 7.2, 6.808], [5.97, 5.405, 9.755], [1.568, 8.178, 10.072], [10.402, 6.174, 10.813], [2.24, 0.005, 1.911], [11.028, 3.696, 11.282], [9.469, 10.073, 3.005], [7.626, 5.783, 2.923], [0.694, 9.111, 1.656], [10.991, 1.17, 9.133], [1.638, 5.626, 10.822], [1.421, 4.359, 3.557], [9.654, 4.258, 2.164], [9.297, 0.708, 4.672], [7.229, 0.35, 2.194], [9.388, 3.334, 6.928], [3.295, 9.954, 9.022], [6.104, 1.661, 0.226], [6.5, 2.905, 2.564], [5.585, 6.464, 1.498], [4.706, 2.993, 9.766], [4.894, 2.57, 5.905], [3.602, 6.801, 9.397], [3.568, 1.127, 11.157], [2.639, 3.994, 5.858], [9.182, 2.049, 0.684], [0.276, 4.746, 6.093], [7.044, 8.385, 2.671], [4.964, 5.045, 4.823], [10.999, 0.26, 1.133], [5.732, 10.989, 4.64], [5.197, 10.38, 7.192], [1.487, 10.623, 10.883], [8.373, 6.536, 9.299], [0.274, 0.627, 6.677], [7.584, 10.035, 6.045], [0.72, 10.044, 8.454], [2.682, 0.639, 5.315], [0.628, 2.356, 4.979], [3.815, 7.391, 3.286], [5.296, 0.362, 9.377], [6.86, 1.13, 6.649], [0.403, 11.09, 4.221], [3.413, 5.079, 1.957], [3.3, 7.334, 0.641], [8.013, 6.991, 0.571], [4.157, 4.77, 7.918]], "Si": [[1.128, 0.793, 5.271], [4.895, 10.188, 8.797], [8.966, 6.745, 7.808], [6.285, 10.973, 6.173], [0.419, 5.479, 7.538], [6.38, 2.656, 6.563], [2.498, 6.986, 10.604], [1.197, 3.873, 5.105], [9.266, 5.464, 3.172], [3.171, 1.2, 1.392], [8.985, 9.629, 6.726], [3.446, 6.235, 7.845], [0.981, 10.567, 1.13], [4.008, 6.61, 1.92], [1.812, 9.712, 9.602], [10.132, 10.678, 4.363], [4.069, 3.75, 5.169], [11.064, 11.292, 8.105], [5.344, 4.216, 8.913], [8.613, 4.381, 6.022], [8.766, 6.053, 10.786], [2.692, 3.84, 2.655], [6.191, 1.549, 1.837], [4.953, 1.54, 10.41], [9.515, 3.605, 0.705], [7.049, 7.016, 1.913], [0.192, 5.022, 10.435]], "Zn": [[6.981, 10.108, 3.304], [6.407, 4.36, 3.671], [5.74, 7.219, 9.621], [4.229, 6.95, 5.0], [10.742, 1.369, 10.91], [10.492, 8.447, 2.437], [9.175, 0.499, 1.926], [4.152, 0.682, 4.226], [9.831, 1.818, 6.038]]}}, "structure_relaxed_by_dft": {"cubic_cell_side_angstrom": 11.294, "positions_angstrom": {"O": [[3.688, 3.088, 3.724], [8.174, 5.721, 6.81], [9.534, 10.731, 7.739], [2.403, 2.631, 1.628], [4.589, 1.041, 2.263], [1.859, 6.184, 7.567], [10.076, 6.756, 2.993], [9.307, 4.773, 4.634], [8.467, 4.489, 11.114], [6.433, 3.436, 7.95], [7.236, 3.57, 5.493], [10.034, 9.491, 5.49], [10.538, 6.568, 7.638], [8.634, 8.255, 7.457], [5.756, 9.004, 9.432], [0.247, 4.562, 8.862], [4.181, 7.207, 6.81], [5.963, 5.395, 9.749], [1.558, 8.156, 10.05], [10.395, 6.162, 10.805], [2.244, 0.005, 1.912], [11.011, 3.68, 11.267], [9.435, 10.051, 2.989], [7.617, 5.756, 2.917], [0.694, 9.098, 1.658], [10.985, 1.172, 9.115], [1.646, 5.609, 10.821], [1.418, 4.369, 3.552], [9.652, 4.23, 2.175], [9.26, 0.705, 4.662], [7.216, 0.339, 2.176], [9.386, 3.328, 6.932], [3.289, 9.936, 9.01], [6.088, 1.685, 0.221], [6.519, 2.893, 2.579], [5.584, 6.456, 1.491], [4.679, 2.988, 9.741], [4.89, 2.563, 5.911], [3.606, 6.787, 9.393], [3.557, 1.122, 11.136], [2.624, 3.968, 5.859], [9.155, 2.04, 0.673], [0.27, 4.749, 6.082], [7.034, 8.355, 2.714], [4.957, 5.044, 4.833], [10.995, 0.281, 1.143], [5.725, 10.985, 4.624], [5.181, 10.365, 7.174], [1.479, 10.604, 10.866], [8.357, 6.538, 9.299], [0.268, 0.623, 6.652], [7.563, 10.004, 6.019], [0.714, 10.028, 8.433], [2.673, 0.657, 5.285], [0.604, 2.358, 4.958], [3.828, 7.39, 3.288], [5.289, 0.359, 9.363], [6.857, 1.116, 6.648], [0.384, 11.084, 4.191], [3.417, 5.08, 1.952], [3.297, 7.339, 0.644], [8.014, 6.994, 0.585], [4.162, 4.768, 7.893]], "Si": [[1.116, 0.795, 5.244], [4.887, 10.174, 8.779], [8.946, 6.738, 7.804], [6.274, 10.956, 6.157], [0.422, 5.476, 7.527], [6.379, 2.644, 6.565], [2.498, 6.975, 10.594], [1.187, 3.871, 5.096], [9.256, 5.442, 3.174], [3.166, 1.204, 1.387], [8.968, 9.615, 6.707], [3.45, 6.235, 7.836], [0.983, 10.558, 1.133], [4.01, 6.609, 1.916], [1.804, 9.693, 9.584], [10.102, 10.665, 4.343], [4.062, 3.743, 5.178], [11.047, 11.28, 8.084], [5.337, 4.207, 8.9], [8.601, 4.369, 6.024], [8.757, 6.053, 10.782], [2.69, 3.845, 2.652], [6.188, 1.552, 1.831], [4.939, 1.541, 10.389], [9.497, 3.594, 0.71], [7.047, 7.001, 1.925], [0.2, 5.007, 10.426]], "Zn": [[7.0, 10.095, 3.308], [6.384, 4.356, 3.671], [5.739, 7.205, 9.603], [4.236, 6.965, 5.004], [10.731, 1.373, 10.888], [10.475, 8.427, 2.429], [9.161, 0.498, 1.91], [4.148, 0.682, 4.203], [9.837, 1.822, 6.015]]}}, "run_times": ["melt and quench on the learned potential PET-MAD-S 1.6 (with VASP's single points, to correct its pressure), 6 runs (99 to 101 atoms): 4,960 to 6,015 s each on 4 vCPUs (AMD EPYC).", "r²SCAN+rVV10 relaxation in VASP, 6 runs (99 to 101 atoms): 447 to 1,462 s each on 16 vCPUs (AMD EPYC, Intel Xeon).", "r²SCAN response to a field in VASP, 4 runs (99 to 101 atoms): 1,060 to 5,368 s each on 16 vCPUs (AMD EPYC).", "r²SCAN response to a field in VASP (again, by damped steps, as the Born charges had missed their sum rule), 2 runs (99 to 101 atoms): 1,561 to 2,562 s each on 16 vCPUs (AMD EPYC).", "r²SCAN+rVV10 force constants in VASP, 4 runs (99 to 101 atoms): 741 to 1,392 s each on 16 vCPUs (AMD EPYC).", "r²SCAN+rVV10 elastic constants in VASP, 6 runs (99 to 101 atoms): 1,453 to 2,262 s each on 16 vCPUs (AMD EPYC, Intel Xeon).", "HSE06 levels in VASP, 4 runs (99 to 101 atoms): 126 to 217 s each on 16 vCPUs (AMD EPYC, Intel Xeon).", "r²SCAN optical spectrum in VASP, 4 runs (99 to 101 atoms): 354 to 924 s each on 16 vCPUs (AMD EPYC, Intel Xeon)."]}